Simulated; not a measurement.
{"formula": "C18H18N2O6", "space_group": "P-1", "property": "refractive index and optical absorption", "method": {"name": "r²SCAN+rVV10 by independent particles, moved to HSE06's gap, without excitons, local fields, phonons or spin–orbit coupling", "program": "dft", "known_error": "In our tests on three crystals of molecules or rare-gas atoms the refractive index was 6 to 9% too high, partly because their relaxed cells are denser than the measured ones."}, "notes": ["Local fields, which are strong in a molecule or a molecular ion, would lower the index most along its bonds, and can halve the birefringence, though they hardly changed a carbonate's.", "The onsets rest on HSE06's gap, which is too narrow in such crystals, and leave out excitons, which lower a real edge and so take back much of that error, or reverse it. In our two tests, that gap lay 0.3 and 0.4 eV above the measured edge of absorption.", "Coordinates of k are in the reciprocal axes of the conventional cell.", "The remaining notes are on the crystal's structure and ground state.", "In a crystal of molecules, the gap in r²SCAN+rVV10 was typically 35 to 45% narrower than by G₀W₀ in our tests."], "values": {"refractive_index_at_long_wavelengths": 1.72, "electronic_permittivity": 2.96, "refractive_index_at_589_nm": 1.76, "refractive_index_at_589_nm_by_polarisation": {"at 27° from a": 1.53, "at 38° from b": 1.83, "at 43° from c": 1.89}, "birefringence_at_long_wavelengths": 0.325, "birefringence_at_589_nm": 0.358, "abbe_number": 27, "onset_of_direct_absorption_at_1_per_μm_eV": 4.32, "onset_above_band_gap_eV": 0.29, "onset_of_direct_absorption_at_10_per_μm_eV": 4.75, "direct_absorption_at_589_nm_per_μm": 0, "efficiency_of_an_ideal_solar_cell_0.5_μm_thick_by_direct_absorption_percent": 0.0}, "structure": {"cell": {"a": 3.672, "b": 8.564, "c": 12.745, "alpha": 86.95, "beta": 89.36, "gamma": 82.51}, "sites": [["C", "2i", 0.0605, 0.2682, 0.2617], ["C", "2i", 0.0833, 0.4166, 0.7923], ["C", "2i", 0.14, 0.3831, 0.3273], ["C", "2i", 0.1055, 0.6841, 0.8348], ["C", "2i", 0.1738, 0.5234, 0.8624], ["C", "2i", 0.1508, 0.972, 0.8745], ["C", "2i", 0.2237, 0.8008, 0.9072], ["C", "2i", 0.3394, 0.841, 0.4173], ["C", "2i", 0.4205, 0.9346, 0.5069], ["H", "2i", 0.1276, 0.1444, 0.286], ["H", "2i", 0.1435, -0.0107, 0.1334], ["H", "2i", 0.1349, 0.2905, 0.8098], ["H", "2i", 0.1599, 0.6441, 0.3821], ["H", "2i", 0.2634, 0.3533, 0.4039], ["H", "2i", 0.3016, 0.4813, 0.9365], ["H", "2i", 0.2649, 0.042, 0.9316], ["H", "2i", 0.2692, 0.9951, 0.7969], ["H", "2i", 0.3468, 0.8929, 0.5852], ["O", "2i", 0.2224, 0.7076, 0.4483], ["O", "2i", 0.3771, 0.8854, 0.3254], ["O", "2i", 0.3837, 0.7535, 0.9885], ["N", "2i", 0.0669, 0.5369, 0.3011]], "relaxed_in": "r²SCAN+rVV10", "starting_structure": "a measured one from the Crystallography Open Database"}, "ground_state": {"method": "r²SCAN+rVV10", "program": "dft", "energy_above_hull_meV_per_atom": 214, "magnetic_order": "none"}, "notes_on_the_results": {"notes": ["Every transition is moved up by 1.25 eV, which makes the least direct gap 4.03 eV, as in HSE06. That is also its band gap.", "The transition across r²SCAN+rVV10's least direct gap, at the zone-boundary point k = (0, 0, 0.5), is forbidden or nearly so: its Kane energy 2|p|²/m is under 0.01 eV. The first transition at that point whose mean Kane energy is 1 eV or more lies 0.79 eV higher.", "Some polarisation reaches 1 per μm at 4.29 eV, and at 4.49 eV all of them do, a spread of 0.21 eV. The first polarisation lies at 3° from b and the last at 42° from a, 60° apart.", "Up to 11 eV, the mean ε₂, smoothed by 0.1 eV, has 5 peaks, of which the lowest in energy and the most prominent are 1.6 at 4.9 eV, 4.4 at 5.9 eV, 2.9 at 7.5 eV and 2.0 at 10.0 eV.", "The remaining notes are on the crystal's structure and ground state.", "Its volume ends 10% smaller than in the measured structure from which it began. The calculation leaves out thermal and zero-point expansion."]}, "run_times": {"this_property": ["HSE06 single point with band energies (44 atoms, 24 k-points, bands at 5 k-points): 40 s on 16 vCPUs (Intel Xeon).", "r²SCAN+rVV10 single point with independent-particle optics (44 atoms, 48 k-points, 24-point k-mesh for the optics, 169 bands, k·p interpolation between the k-points): 37 s on 16 vCPUs (Intel Xeon).", "r²SCAN+rVV10 single point with independent-particle optics (44 atoms, 48 k-points, 1 k-point for the optics, 61 empty bands): 32 s on 16 vCPUs (Intel Xeon).", "Together these used 29 vCPU-minutes."]}}